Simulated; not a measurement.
{"formula": "GaP", "space_group": "F-43m", "property": "a dopant's or impurity's charge states, levels and formation energy", "of": {"defect": "K on Ga's site"}, "series": ["Guests on Ga's site in GaP (F-43m)", "K on Ga's site in different crystals"], "results": {"r²SCAN": {"method": {"name": "r²SCAN supercell at one k-point, searched from several starting structures in PBEsol, corrected for its size, and set against HSE06's band edges, with the energies of the states that are stable or nearly so from a larger supercell of 128 atoms", "program": "VASP 6.6.1 for the supercells and the alignment of the band edges, and our DFT code for the host's permittivities, gap in HSE06 and competing phases, with our own scripts for the search, the relaxations and the size correction", "known_error": "As it's run here, against 16 measured levels of s and p elements on a site (12 in Si or Ge), this method was 0.09 eV off on average, or 7% of the gap (34% at worst), where guessing mid-gap is 31% off. That passed our mark. It gave no value for 2 more. The tests of the method as it's run here weren't blind: the calculation, and our rules for which values count, were refined after results on those cases had been seen, though nothing was fitted to them. Formation energies were checked only for 8 interstitial 3d metals in Si, and were 0.43 eV (16%) from measured ones on average, and mostly too low.", "formation_energies": "They are VASP's, all shifted by under 0.01 eV, which is our DFT code's difference from it on single points at a charge of −1, each with its own elements. That is because VASP's PAW files here are lighter."}, "values": {"host_band_gap_in_HSE06_eV": 2.26, "stable_charges": [0, -1, -2], "further_charges_may_be_stable": true, "transition_levels": [{"charges": "0/-1", "above_valence_band_eV": 0.8, "below_conduction_band_eV": 1.46}, {"charges": "-1/-2", "above_valence_band_eV": 1.3, "below_conduction_band_eV": 0.96}], "formation_energy_with_fermi_level_at_valence_band_top_eV": {"0": 4.36, "-1": 5.16, "-2": 6.46}, "formation_energy_with_fermi_level_in_mid_gap_eV": 4.03, "growth_for_these_energies": {"favours_the_defect": "most", "chemical_potentials_from_elements_at_0_K_eV": {"K": -0.75, "Ga": -0.6}, "in_equilibrium_with": ["solid K₂P₃ from the Materials Project", "solid K₃Ga₃P₄ (structure by analogy)"]}, "unpaired_electrons": {"0": 0, "-1": 1, "-2": 0}}, "bader_charges": {"method": "Bader's partition of r²SCAN's density in our DFT code, on VASP's structures and spins, in units of e. They are usually much smaller than formal charges.", "by_the_cell's_charge": {"0": {"guest": 0.72, "atom_that_it_replaces": 0.92, "nearest_neighbours": [{"element": "Ga", "count": 4, "mean_charge": 0.88, "in_the_perfect_crystal": 0.92}, {"element": "P", "count": 6, "mean_charge": -0.89, "in_the_perfect_crystal": -0.92}]}, "−1": {"guest": 0.7, "atom_that_it_replaces": 0.92, "nearest_neighbours": [{"element": "Ga", "count": 2, "mean_charge": 0.87, "in_the_perfect_crystal": 0.92}, {"element": "P", "count": 4, "mean_charge": -0.92, "in_the_perfect_crystal": -0.92}]}, "−2": {"guest": 0.7, "atom_that_it_replaces": 0.92, "nearest_neighbours": [{"element": "Ga", "count": 2, "mean_charge": 0.83, "in_the_perfect_crystal": 0.92}, {"element": "P", "count": 4, "mean_charge": -0.97, "in_the_perfect_crystal": -0.92}]}}}, "second_code": {"method": "Our DFT code repeated the stable states in r²SCAN as single points on VASP's structures and spins, with its own PAW files and its own energies of the elements. It then searched each for a lower electronic state, with the spin free and the atoms held. The structures, the band edges, any change in a larger supercell and any hydrogen-like estimate are taken from the first calculation, so those aren't checked.", "levels_above_valence_band": {"(0/−1)": {"VASP_eV": 0.8, "dft_eV": 0.82, "difference_as_percent_of_the_gap": 0.6}, "(−1/−2)": {"VASP_eV": 1.3, "dft_eV": 1.28, "difference_as_percent_of_the_gap": -0.9}}, "formation_energy_from_the_elements_in_mid_gap": {"VASP_eV": 3.88, "dft_eV": 3.88, "difference_as_percent": 0.0}, "search_by_charge": {"0": "It found no state more than 0.05 eV lower.", "−1": "It found no state more than 0.05 eV lower.", "−2": "It found no state more than 0.05 eV lower."}}, "g0w0": {"method": "Our DFT code ran G₀W₀ from r²SCAN, without spin–orbit coupling, on the host's own cell, with a k-mesh of 4×4×4, and on the defect's closed shells, with the supercell's 54 sites and one k-point. A closed shell's quasiparticle gives the level with the atoms held, and our own code corrects that for the cell's size, taking its charge as a point. VASP's energy of the relaxation that follows is added where an electron leaves, and subtracted where one arrives. A level that takes several electrons at once is the mean of its steps. These levels weren't converged in the cell's size or checked against measurements, and a d or f level can depend strongly on the functional from which G₀W₀ starts.", "host's_gap_eV": 2.4, "levels": {"(0/−1)": {"r²SCAN's_level_as_percent_of_HSE06's_gap": 36, "G₀W₀'s_level_above_its_valence_band_eV": 0.99, "as_percent_of_its_gap": 41, "steps": [{"from_charge": 0, "to_charge": -1, "G₀W₀'s_level_with_the_atoms_held_eV": 2.33, "r²SCAN's_relaxation_energy_in_the_first_supercell_eV": 0.72, "change_in_a_larger_supercell_eV": -0.61}]}, "(−1/−2)": {"r²SCAN's_level_as_percent_of_HSE06's_gap": 58, "G₀W₀'s_level_above_its_valence_band_eV": 1.36, "as_percent_of_its_gap": 56, "steps": [{"from_charge": -2, "to_charge": -1, "G₀W₀'s_level_with_the_atoms_held_eV": 1.25, "change_in_a_larger_supercell_eV": -0.24}]}}}}, "HSE06": {"method": {"name": "HSE06 supercell at one k-point, with the atoms relaxed from where r²SCAN left them after a search in PBEsol, and corrected for its size, with r²SCAN's changes of energy in a larger supercell of 128 atoms", "program": "Our DFT code, after the semilocal runs in VASP 6.6.1, with our own scripts for the search, the relaxations and the size correction", "known_error": "As it's run here, against 18 measured levels of s and p elements on a site (13 in Si or Ge), this method was 0.08 eV off on average, or 9% of the gap (36% at worst), and mostly too high, where guessing mid-gap is 32% off. That passed our mark. The tests of the method as it's run here weren't blind: the calculation, and our rules for which values count, were refined after results on those cases had been seen, though nothing was fitted to them."}, "values": {"host_band_gap_eV": 2.26, "stable_charges": [0, -1, -2], "further_charges_may_be_stable": true, "transition_levels": [{"charges": "0/-1", "above_valence_band_eV": 0.89, "below_conduction_band_eV": 1.37}, {"charges": "-1/-2", "above_valence_band_eV": 1.2, "below_conduction_band_eV": 1.06}]}}, "DD-RSH-CAM": {"method": {"name": "DD-RSH-CAM supercell at one k-point, with the atoms relaxed from where r²SCAN left them after a search in PBEsol, and corrected for its size, with r²SCAN's changes of energy in a larger supercell of 128 atoms", "program": "Our DFT code, after the semilocal runs in VASP 6.6.1, with our own scripts for the search, the relaxations and the size correction", "known_error": "As it's run here, against 16 measured levels of s and p elements on a site (13 in Si or Ge), this method was 0.10 eV off on average, or 10% of the gap (42% at worst), and mostly too high, where guessing mid-gap is 31% off. That passed our mark. It gave no value for 2 more. The tests of the method as it's run here weren't blind: the calculation, and our rules for which values count, were refined after results on those cases had been seen, though nothing was fitted to them."}, "values": {"host_band_gap_eV": 2.31, "stable_charges": [0, -1, -2], "further_charges_may_be_stable": true, "transition_levels": [{"charges": "0/-1", "above_valence_band_eV": 1.0, "below_conduction_band_eV": 1.31}, {"charges": "-1/-2", "above_valence_band_eV": 1.3, "below_conduction_band_eV": 1.02}]}}}, "formation_energy_from_the_elements_in_mid_gap": {"about": "The guest comes from its element at 0 K, and any atom that it replaces returns to its own, so no compound limits their chemical potentials. The Fermi level is in the middle of HSE06's gap, and each method has its own lowest charge there. The elements have r²SCAN's structures and magnetic orders in each method, but for weak moments and moves worth under 0.05 eV, and any change that r²SCAN found in a larger supercell is added in each. Unless it's noted otherwise, the r²SCAN and rev-vdW-DF2 values are VASP's, shifted by our DFT code's difference from it on single points in r²SCAN. The HSE06 value comes from the same code and supercells as its levels, with no dispersion forces. The rev-vdW-DF2 value comes from single points in VASP on r²SCAN's structures and spins, at each charge within 0.5 eV of the lowest in r²SCAN. HSE06's and rev-vdW-DF2's formation energies haven't been checked against measurements.", "r²SCAN": {"program": "VASP, shifted towards our DFT code", "charge": -1, "energy_eV": 3.88}, "HSE06": {"program": "our DFT code", "charge": -1, "energy_eV": 4.26, "by_charge_with_fermi_level_at_valence_band_top_eV": {"0": 4.5, "−1": 5.39, "−2": 6.59}}, "rev-vdW-DF2": {"program": "VASP, shifted towards our DFT code", "charge": -1, "energy_eV": 3.42}, "agreement": {"on_the_sign": "they agree", "spread_eV": 0.84, "spread_as_percent_of_the_mean_size": 22}}, "explaining_quantities": {"about": "These are for the first supercell, and the charges that came out stable, except those whose energy is only an estimate. Each functional relaxes from the last one's structure, and stops once it's predicted to gain under 8 meV more (16 in r²SCAN, after its first step), so distances may be a few hundredths of an Å off its own minimum, or still the last one's. One k-point can split bonds that should be equal, by as much as 6% for a soft centre in a narrow gap, and so a splitting of that size doesn't show a real distortion. A guest's move off its site may be false too. Orbitals are Kohn–Sham ones at the supercell's one k-point, which misses the band edges, and count from that functional's own valence-band top with no correction for the cell's charge, so they aren't transition levels. The nearest atoms needn't all be bonded.", "host_band_edges_on_r²SCAN's_structure_with_the_mean_potentials_aligned": {"r²SCAN": {"valence_band_top_eV": 0.0, "conduction_band_bottom_eV": 1.85}, "HSE06": {"valence_band_top_eV": -0.25, "conduction_band_bottom_eV": 2.01}}, "host_static_permittivity_in_r²SCAN_principal_values": [11.4, 11.4, 11.4], "r²SCAN": {"moments_and_shares": "within VASP's atomic spheres", "nearest_atoms_of_the_replaced_atom_Å": {"P": [2.36, 2.36, 2.36, 2.36]}, "by_charge": {"0": {"nearest_atoms_Å": {"P": [2.78, 2.82, 2.98, 2.98, 3.3, 3.32], "Ga": [3.21, 3.21, 3.37, 3.38]}, "guest_off_its_site_Å": 1.21, "largest_move_of_a_host_atom_Å": 1.19, "the_cell's_moment_μB": 0, "highest_filled_orbital": {"eV": -0.07, "percent_on_the_guest": 4}, "lowest_empty_orbital": {"eV": 1.68, "percent_on_the_guest": 4}}, "-1": {"nearest_atoms_Å": {"P": [2.7, 2.71, 2.92, 2.93], "Ga": [3.23, 3.25]}, "guest_off_its_site_Å": 1.08, "largest_move_of_a_host_atom_Å": 1.06, "the_cell's_moment_μB": 1, "moment_on_the_guest_μB": 0.03, "highest_filled_orbital": {"eV": 0.63, "percent_on_the_guest": 5}, "lowest_empty_orbital": {"eV": 1.26, "percent_on_the_guest": 5}}, "-2": {"nearest_atoms_Å": {"P": [2.73, 2.74, 2.83, 2.87], "Ga": [3.18, 3.24]}, "guest_off_its_site_Å": 0.96, "largest_move_of_a_host_atom_Å": 1.27, "the_cell's_moment_μB": 0, "highest_filled_orbital": {"eV": 0.64, "percent_on_the_guest": 5}, "lowest_empty_orbital": {"eV": 2.29, "percent_on_the_guest": 1}}}}, "HSE06": {"moments_and_shares": "Hirshfeld's and Voronoi's, in our DFT code", "nearest_atoms_of_the_replaced_atom_Å": {"P": [2.36, 2.36, 2.36, 2.36]}, "by_charge": {"0": {"nearest_atoms_Å": {"P": [2.78, 2.82, 2.95, 2.96, 3.3, 3.31], "Ga": [3.22, 3.22, 3.39, 3.4]}, "guest_off_its_site_Å": 1.2, "largest_move_of_a_host_atom_Å": 1.2, "the_cell's_moment_μB": 0, "highest_filled_orbital": {"eV": -0.09, "percent_on_the_guest": 3}, "lowest_empty_orbital": {"eV": 2.19, "percent_on_the_guest": 4}}, "-1": {"nearest_atoms_Å": {"P": [2.7, 2.71, 2.89, 2.9], "Ga": [3.27, 3.28]}, "guest_off_its_site_Å": 1.03, "largest_move_of_a_host_atom_Å": 0.98, "the_cell's_moment_μB": 1, "moment_on_the_guest_μB": 0.05, "highest_filled_orbital": {"eV": 0.58, "percent_on_the_guest": 4}, "lowest_empty_orbital": {"eV": 1.61, "percent_on_the_guest": 5}}, "-2": {"nearest_atoms_Å": {"P": [2.73, 2.74, 2.81, 2.85], "Ga": [3.19, 3.25]}, "guest_off_its_site_Å": 0.95, "largest_move_of_a_host_atom_Å": 1.27, "the_cell's_moment_μB": 0, "highest_filled_orbital": {"eV": 0.59, "percent_on_the_guest": 4}, "lowest_empty_orbital": {"eV": 2.72, "percent_on_the_guest": 0}}}}, "DD-RSH-CAM": {"moments_and_shares": "Hirshfeld's and Voronoi's, in our DFT code", "nearest_atoms_of_the_replaced_atom_Å": {"P": [2.36, 2.36, 2.36, 2.36]}, "by_charge": {"0": {"nearest_atoms_Å": {"P": [2.78, 2.82, 2.93, 2.93, 3.28, 3.29], "Ga": [3.21, 3.22, 3.39, 3.39]}, "guest_off_its_site_Å": 1.21, "largest_move_of_a_host_atom_Å": 1.2, "the_cell's_moment_μB": 0, "highest_filled_orbital": {"eV": -0.1, "percent_on_the_guest": 3}, "lowest_empty_orbital": {"eV": 2.31, "percent_on_the_guest": 4}}, "-1": {"nearest_atoms_Å": {"P": [2.7, 2.71, 2.87, 2.88], "Ga": [3.26, 3.27]}, "guest_off_its_site_Å": 1.05, "largest_move_of_a_host_atom_Å": 0.99, "the_cell's_moment_μB": 1, "moment_on_the_guest_μB": 0.05, "highest_filled_orbital": {"eV": 0.61, "percent_on_the_guest": 4}, "lowest_empty_orbital": {"eV": 1.76, "percent_on_the_guest": 5}}, "-2": {"nearest_atoms_Å": {"P": [2.71, 2.73, 2.79, 2.82], "Ga": [3.17, 3.23]}, "guest_off_its_site_Å": 0.98, "largest_move_of_a_host_atom_Å": 1.29, "the_cell's_moment_μB": 0, "highest_filled_orbital": {"eV": 0.61, "percent_on_the_guest": 4}, "lowest_empty_orbital": {"eV": 2.79, "percent_on_the_guest": 1}}}}}, "structure": {"host": {"relaxed_in": "r²SCAN", "relaxed_by": "our DFT code", "cell": {"a": 5.452}, "sites": [["Ga", "4a", 0, 0, 0], ["P", "4c", 0.25, 0.25, 0.25]], "starting_structure": "a measured one from the Crystallography Open Database"}, "defect_in_r²SCAN": {"supercell_vectors_Å": [[-8.178, 0.0, 8.178], [0.0, 8.178, 8.178], [-8.178, 8.178, 0.0]], "the_16_nearest_atoms_from_the_guest_by_charge_Å": {"0": [["P", 1.96, -0.22, -1.95], ["P", -1.96, -0.51, 1.97], ["P", -1.05, 2.4, -1.42], ["P", 1.43, 2.39, 1.06], ["Ga", -2.77, -1.62, -0.1], ["Ga", 0.11, -1.61, 2.78], ["P", -1.13, -2.73, -1.48], ["P", 1.49, -2.73, 1.14], ["Ga", 0.3, -1.49, -3.01], ["Ga", 3.02, -1.49, -0.29], ["Ga", -2.52, 1.65, 2.52], ["Ga", -2.46, 1.25, -2.86], ["Ga", 2.87, 1.25, 2.47], ["P", -3.9, -0.15, -1.54], ["P", 1.55, -0.15, 3.91], ["Ga", 0.19, -4.21, -0.18]], "-1": [["P", 1.87, -0.46, -1.9], ["P", -1.85, -0.82, 1.81], ["P", 1.43, 2.31, 1.08], ["P", -1.11, 2.3, -1.44], ["Ga", 0.13, -1.78, 2.69], ["Ga", -2.72, -1.77, -0.16], ["Ga", 2.98, -1.68, -0.27], ["Ga", 0.23, -1.67, -3.01], ["P", 1.51, -2.96, 1.13], ["P", -1.17, -2.96, -1.54], ["Ga", -2.56, 1.23, 2.53], ["Ga", 2.84, 1.12, 2.47], ["Ga", -2.5, 1.12, -2.87], ["P", 1.52, -0.31, 3.88], ["P", -3.92, -0.31, -1.56], ["Ga", 0.17, -4.39, -0.21]], "-2": [["P", 1.82, -0.63, -1.93], ["P", -1.75, -1.31, 1.64], ["P", 1.66, 2.12, 0.87], ["P", -0.97, 2.08, -1.73], ["Ga", 0.33, -2.08, 2.38], ["Ga", -2.46, -2.06, -0.44], ["Ga", -2.41, 0.81, 2.31], ["Ga", 3.1, -1.93, -0.54], ["Ga", 0.43, -1.93, -3.2], ["P", 1.72, -3.28, 0.88], ["Ga", 3.03, 0.85, 2.23], ["P", -0.98, -3.28, -1.83], ["Ga", -2.33, 0.84, -3.12], ["P", 1.7, -0.59, 3.61], ["Ga", 0.42, 3.5, 2.23], ["P", -3.73, -0.6, -1.81]]}}}, "notes": {"on all the methods": ["Charges from 0 to −2 were calculated, in a supercell of 54 atoms whose images lie 11.6 Å apart. There, at one mean-value k-point, away from Γ, VASP relaxed 48 defect structures with PBEsol, and then, with r²SCAN, the best at each charge that the defect held. A relaxation stops, often at its first step in the second functional, once it is predicted to gain under 4 meV more in the first or 8 meV in the second (16 after its first step), and that gain is counted. One that runs out of steps may have up to 50 meV left. The size correction (after Kumagai and Oba) uses a static permittivity of 11.4. Of the structures in PBEsol, 36 began from random distortions, at charges of 0, −1 and −2. Where PBEsol left other forms near the best there, the lowest few were relaxed in r²SCAN too. Last, three in PBEsol began from the best structure of a nearby charge. That stage found no clearly lower state that is counted. Since the first supercell's size can decide between close structures, two more of them, at charges of 0 and −1, were relaxed in r²SCAN in a larger one too. No clearly lower state came of that.", "No run was made at a positive charge, since the search stops where PBEsol shows no level of the defect's own for more holes, so such a state isn't ruled out.", "This K has no valence electron left to give once the defect's charge is −2, so at 0 the further holes are on the host's atoms.", "At a charge of 0 the larger supercell changed the energy by far more than is usual, so the two cells may have relaxed to different structures, and the energies and levels there are less sure.", "Only the nearest neighbours are listed, so longer bonds may be left out.", "Every value leaves out spin–orbit coupling, which in r²SCAN narrows the host's gap by 0.03 eV (1%).", "The host was relaxed with its symmetry kept. On a coarser k-mesh that both codes took, VASP's gap with the supercell's PAW files differs from our DFT code's in HSE06 by +0.000 eV (+0.0%), and in DD-RSH-CAM by +0.011 eV (+0.5%).", "DD-RSH-CAM's share of exact exchange comes from the electronic permittivity in r²SCAN, and wasn't made self-consistent. Fitted to the screening in the random-phase approximation on r²SCAN's bands, its inverse range is 1.25 Å⁻¹.", "The search can still miss a lower structure. In 91 settled defects of a random sample, twelve further random starting structures at each charge that they held lowered the least energy at some Fermi level by over 0.1 eV in 11, in r²SCAN's first supercell. The median of those falls was 0.4 eV (17% of the gap), and the largest 1.9 eV. Counting unstable charges too, 27 of 424 states fell by over 0.1 eV. This record's values include no such further random structures.", "To scale any error here, 0.1 eV is 4.4% of this crystal's gap in HSE06. The tests and other runs of ours that the methods' notes cite mostly used earlier builds of the programs."], "on r²SCAN": ["Aligned by the mean electrostatic potential, HSE06's valence-band top lies 0.25 eV below r²SCAN's, and its conduction-band bottom 0.16 eV above r²SCAN's, whose gap is 1.85 eV with the supercell's settings. Unless it is said below, a deep level stays put while those edges move, so its depth changes by that edge's shift.", "With r²SCAN, VASP also relaxed the states that are stable or nearly so in a larger supercell, of 128 atoms whose images lie 15.4 Å apart, and corrected them likewise. That changed their energies by +0.69 eV at 0, +0.08 eV at −1, +0.08 eV at −1 with the hole trapped and −0.16 eV at −2. The results include those changes, while the structures are the first cell's. Any other charge takes the change of the nearest one that was repeated without a trapped carrier. Counting from the valence-band top, the first cell alone gave (0/−1) at 1.41 eV; (−1/−2) at 1.54 eV. A still larger cell might move (0/−1), (−1/−2) and the formation energy by up to as much again, either way.", "At a charge of −2, it has 4 P at 2.73 to 2.87 Å and 2 Ga at 3.18 to 3.24 Å, where Ga had 4 P at 2.36 Å, and lies 1.0 Å off the site, and one P atom has moved 1.3 Å away from the defect's site. At a charge of −1, with one unpaired electron and 55% of the atoms' spin on two P, it has 4 P at 2.70 to 2.93 Å and 2 Ga at 3.24 Å, where Ga had 4 P at 2.36 Å, and lies 1.1 Å off the site, and one P atom has moved 1.1 Å away from the defect's site. At a charge of 0, it has 6 P at 2.78 to 3.32 Å and 4 Ga at 3.21 to 3.38 Å, where Ga had 4 P at 2.36 Å, and lies 1.2 Å off the site, and one P atom has moved 1.2 Å away from the defect's site, and two P have formed a bond of 2.31 Å.", "At a charge of −2 the defect can capture a hole from the valence-band top, which frees 1.30 eV. That relaxation includes its change of −0.08 eV from the first supercell to the larger one in r²SCAN, since that cell changed the two charges' energies unequally. Of the first supercell's 0.35 eV, 0.02 eV is the correction for the cell's size, mostly for the ions' polarisation beyond it. The motion and its forces are only those within the cell. By the forces that set off that motion, the phonons' mean energy is 23 meV, and so the Huang–Rhys factor is 12. That makes the band 0.18 eV wide at half its height in the cold, and 0.29 eV at 300 K. The two states' parabolas cross 1.00 eV up, which is the classical barrier to capture without light. Any error in HSE06's gap passes into these energies. Stiff modes rule the phonons' mean energy, so the Huang–Rhys factor is a lower bound. In our tests of an earlier version of this method in GaN, emission peaks were 0.15 to 0.9 eV too low, or 4 to 26% of its gap.", "The supercell's shape and volume were held, and the strain around this K reaches its images, so the formation energies may be too high or too low.", "The chemical potentials rest on energies at 0 K in r²SCAN, by our DFT code, of the elements, the host and any competing phases, each relaxed within its symmetry and searched for lower magnetic states in small cells. Those phases were picked from lists of known and predicted crystals by earlier calculations and learned potentials' estimates, so one may have been missed. Unmeasured cells that seem to be only the host with a little of the guest weren't counted.", "The potentials depend on a compound of which our lists have no measured structure. If it isn't really so stable, the defect would usually cost less."], "on HSE06": ["Our DFT code then relaxed the perfect cell and four of the defect's structures in HSE06, on the same lattice. The perfect cell's atoms hardly moved. The valence-band top is the perfect cell's highest level, moved by HSE06's step from its k-point to the true top, and the gap of 2.3 eV is HSE06's by our DFT code.", "At each structure's end our DFT code searched for a lower electronic state, with the net spin free. The atoms were held in that search, so it can miss a state that is lower only once they have moved. For the states that count it found none more than 0.03 eV lower.", "With r²SCAN, VASP also relaxed the states that are stable or nearly so in a larger supercell, of 128 atoms whose images lie 15.4 Å apart, and corrected them likewise. That changed their energies by +0.69 eV at 0, +0.08 eV at −1 and −0.16 eV at −2. HSE06 wasn't run in that cell, and its energies at those charges are given the same changes. A still larger cell might move a level by up to as much again, either way. Any other charge takes the change of the nearest one that was repeated without a trapped carrier. Where its own hole is spread and not trapped, that state takes the change of the one without it.", "As the Fermi level rises through the gap, the defect's charge goes from 0 to −1, then −2. (0/−1) lies 0.89 eV above the valence-band top and 1.37 eV below the conduction-band bottom. (−1/−2) lies 1.20 eV above the valence-band top and 1.06 eV below the conduction-band bottom. No positive state was found to be stable in the gap.", "Counting from the valence-band top, the study from r²SCAN's energies, in the same gap, has (0/−1) at 0.80 eV; (−1/−2) at 1.30 eV.", "At a charge of −2, it has 4 P at 2.73 to 2.85 Å and 2 Ga at 3.19 to 3.25 Å, where Ga had 4 P at 2.36 Å, and lies 1.0 Å off the site, and one P atom has moved 1.3 Å away from the defect's site. At a charge of −1, with one unpaired electron and 53% of the atoms' spin on two P, it has 4 P at 2.70 to 2.90 Å and 2 Ga at 3.27 Å, where Ga had 4 P at 2.36 Å, and lies 1.0 Å off the site, and one P atom has moved 1.0 Å away from the defect's site. At a charge of 0, it has 6 P at 2.78 to 3.31 Å and 3 Ga at 3.22 to 3.39 Å, where Ga had 4 P at 2.36 Å, and lies 1.2 Å off the site, and one P atom has moved 1.2 Å away from the defect's site, and two P have formed a bond of 2.30 Å.", "The defect's own relaxation in HSE06 gained 0.01 eV at 0, 0.01 eV at −1 and 0.01 eV at −2.", "At a charge of −2 the defect can capture a hole from the valence-band top, which frees 1.20 eV. The atoms then move, by 4.9 amu^½ Å in mass-weighted distance, and give 0.36 eV to phonons, so the emission peaks at 0.84 eV. Of that relaxation, 0.02 eV is the correction for the cell's size, mostly for the ions' polarisation beyond it. The motion and its forces are only those within the cell. By the forces that set off that motion, the phonons' mean energy is 23 meV, and so the Huang–Rhys factor is 16. That makes the band 0.21 eV wide at half its height in the cold, and 0.33 eV at 300 K. The two states' parabolas cross 0.49 eV up, which is the classical barrier to capture without light. Any error in HSE06's gap passes into these energies. Stiff modes rule the phonons' mean energy, so the Huang–Rhys factor is a lower bound. This hybrid's light, as it's calculated here, wasn't checked against measurement."], "on DD-RSH-CAM": ["Our DFT code then relaxed the perfect cell and four of the defect's structures in DD-RSH-CAM, on the same lattice. The perfect cell's atoms hardly moved. The valence-band top is the perfect cell's highest level, moved by DD-RSH-CAM's step from its k-point to the true top, and the gap of 2.3 eV is DD-RSH-CAM's by our DFT code. DD-RSH-CAM's share of exact exchange falls from 100% at short range to 11% at long range, which is the inverse of the crystal's electronic permittivity, and is half way between at 0.4 Å.", "At each structure's end our DFT code searched for a lower electronic state, with the net spin free. The atoms were held in that search, so it can miss a state that is lower only once they have moved. For the states that count it found none more than 0.03 eV lower.", "With r²SCAN, VASP also relaxed the states that are stable or nearly so in a larger supercell, of 128 atoms whose images lie 15.4 Å apart, and corrected them likewise. That changed their energies by +0.69 eV at 0, +0.08 eV at −1 and −0.16 eV at −2. DD-RSH-CAM wasn't run in that cell, and its energies at those charges are given the same changes. A still larger cell might move a level by up to as much again, either way. Any other charge takes the change of the nearest one that was repeated without a trapped carrier. Where its own hole is spread and not trapped, that state takes the change of the one without it.", "As the Fermi level rises through the gap, the defect's charge goes from 0 to −1, then −2. (0/−1) lies 1.00 eV above the valence-band top and 1.31 eV below the conduction-band bottom. (−1/−2) lies 1.30 eV above the valence-band top and 1.02 eV below the conduction-band bottom. No positive state was found to be stable in the gap.", "Counting from the valence-band top, the study from r²SCAN's energies, in HSE06's gap of 2.3 eV, has (0/−1) at 0.80 eV; (−1/−2) at 1.30 eV. That puts (0/−1) 1.46 eV and (−1/−2) 0.96 eV below HSE06's conduction-band bottom.", "At a charge of −2, it has 4 P at 2.71 to 2.82 Å and 2 Ga at 3.17 to 3.23 Å, where Ga had 4 P at 2.36 Å, and lies 1.0 Å off the site, and one P atom has moved 1.3 Å away from the defect's site. At a charge of −1, with one unpaired electron and 54% of the atoms' spin on two P, it has 4 P at 2.70 to 2.88 Å and 2 Ga at 3.27 Å, where Ga had 4 P at 2.36 Å, and lies 1.1 Å off the site, and one P atom has moved 1.0 Å away from the defect's site. At a charge of 0, it has 6 P at 2.78 to 3.29 Å and 4 Ga at 3.21 to 3.39 Å, where Ga had 4 P at 2.36 Å, and lies 1.2 Å off the site, and one P atom has moved 1.2 Å away from the defect's site, and two P have formed a bond of 2.30 Å.", "The defect's own relaxation in DD-RSH-CAM gained 0.02 eV at 0, 0.02 eV at −1 and 0.02 eV at −2.", "At a charge of −2 the defect can capture a hole from the valence-band top, which frees 1.30 eV. The atoms then move, by 5.0 amu^½ Å in mass-weighted distance, and give 0.38 eV to phonons, so the emission peaks at 0.92 eV. Of that relaxation, 0.02 eV is the correction for the cell's size, mostly for the ions' polarisation beyond it. The motion and its forces are only those within the cell. By the forces that set off that motion, the phonons' mean energy is 23 meV, and so the Huang–Rhys factor is 17. That makes the band 0.22 eV wide at half its height in the cold, and 0.34 eV at 300 K. The two states' parabolas cross 0.55 eV up, which is the classical barrier to capture without light. Any error in DD-RSH-CAM's gap passes into these energies. Stiff modes rule the phonons' mean energy, so the Huang–Rhys factor is a lower bound. This hybrid's light, as it's calculated here, wasn't checked against measurement."]}, "run_times": ["HSE06 single point, with a search for lower states, in our DFT code, 2 runs (54 atoms): 87 to 426 s each on 8 vCPUs (AMD EPYC, Intel Xeon).", "HSE06 relaxation, with a search for lower states, in our DFT code, 5 runs (54 atoms): 44 to 411 s each on 8 vCPUs (AMD EPYC, Intel Xeon).", "HSE06 band edges of the host in our DFT code (2 atoms): 6 s on 16 vCPUs (AMD EPYC).", "DD-RSH-CAM single point, with a search for lower states, in our DFT code, 2 runs (54 atoms): 125 to 151 s each on 8 vCPUs (AMD EPYC).", "DD-RSH-CAM relaxation, with a search for lower states, in our DFT code, 5 runs (54 atoms): 57 to 648 s each on 8 vCPUs (AMD EPYC, Intel Xeon).", "DD-RSH-CAM band edges of the host in our DFT code (2 atoms): 6 s on 16 vCPUs (AMD EPYC).", "HSE06 single point of a reference in our DFT code, 2 runs (1 to 4 atoms): 9 to 23 s each on 8 vCPUs (AMD EPYC).", "r²SCAN single point, with a search for lower states, in our DFT code, 4 runs (54 atoms): 28 to 54 s each on 8 vCPUs (AMD EPYC, Intel Xeon).", "r²SCAN single point of a reference in our DFT code, 2 runs (1 to 4 atoms): 6 s each on 8 vCPUs (AMD EPYC).", "G₀W₀ of the host in our DFT code (2 atoms): 6 s on 16 vCPUs (AMD EPYC).", "G₀W₀ of a doped supercell in our DFT code, 2 runs (54 atoms): 48 to 50 s each on 16 vCPUs (AMD EPYC)."]}